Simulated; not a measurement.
{"formula": "SrIn(PO4)2", "space_group": "C2/m", "property": "plasma frequency and Fermi velocity", "method": {"name": "r²SCAN", "program": "The DFT code and BoltzTraP2 26.3.1", "known_error": "In our tests on 28 metals, its plasma frequencies missed the measured ones by 13% in the median and were mostly too high, most of all in the magnets Fe and FeSn, at 1.7 and 2.6 times the measured."}, "notes": ["BoltzTraP2 interpolated the bands from 927 irreducible k-points. The sums over the Fermi surface are at 300 K, without spin–orbit coupling. The plasma frequency is Drude's, unscreened. All electrons are taken to have one mean free path λ, which isn't calculated. Correlations that make electrons heavier are left out.", "These are the figures of the magnetic order that is given, and can change much with that order.", "The remaining notes are on the crystal's structure and ground state.", "r²SCAN can give a metal moments that are too large, or that the real one lacks, and can choose the wrong order."], "caution": "The crystal's structure or ground state is in some doubt; see the notes after the results.", "structure": {"cell": {"a": 8.178, "b": 5.336, "c": 7.594, "beta": 92.59}, "sites": [["Sr", "2a", 0, 0, 0], ["In", "2c", 0, 0, 0.5], ["P", "4i", 0.3716, 0, 0.7227], ["O", "4i", 0.2549, 0, 0.5586], ["O", "4i", 0.2928, 0, 0.901], ["O", "8j", 0.0216, 0.262, 0.2858]], "relaxed_in": "r²SCAN", "starting_structure": "a calculated one from the Alexandria database"}, "values": {"plasma_frequency_eV": 1.09, "rms_fermi_velocity_1e5_m_per_s": 1.18, "resistivity_times_mean_free_path_1e-16_ohm_m2": 53.2, "lowest_plasma_frequency_eV": 0.45, "highest_plasma_frequency_eV": 1.65, "resistivity_times_mean_free_path_along_best_axis_1e-16_ohm_m2": 25.6, "resistivity_times_mean_free_path_along_worst_axis_1e-16_ohm_m2": 224, "spin_polarisation_of_current_percent": -100}, "ground_state": {"method": "r²SCAN", "program": "dft", "energy_above_hull_meV_per_atom": 101, "magnetic_order": "ferromagnetic", "kind_of_order_is_decided_in_this_method": false}, "notes_on_the_results": {"notes": ["The plasma frequency is 1.65 eV along b, 0.80 at 3° from [10−1] and 0.45 at 7° from [101], with a root mean square of 1.09.", "The resistivity times λ is 25.6 × 10⁻¹⁶ Ω m² along b, 77.8 at 4° from [10−1] and 224 at 9° from [101], with a harmonic mean of 53.2.", "The mean plasma frequency is 0.00 eV for the majority spin and 1.09 eV for the minority spin, which add in squares. In these sums the two spins have 0.00 and 0.46 states per eV and atom. With one relaxation time, the current's spin polarisation is 100%, in favour of the minority spin.", "The remaining notes are on the crystal's structure and ground state.", "The magnetic order is undecided, since a rougher run with opposed spins, which are slight within the atomic spheres, ended near or below parallel spins and wasn't followed up.", "The ground state's Fermi level lies about 0.4 eV below a gap of about 4.7 eV, with 1 hole between them for every 12 atoms. The crystal's carriers and moments are those of holes in its anions' p bands. A functional without exact exchange spreads such holes too far, and so can a hybrid on the same symmetric structure. A real crystal would probably trap them, on single anions or in bonds between two, and not be a magnetic metal."]}, "run_times": {"this_property": ["r²SCAN single point with band energies, 6 runs (12 atoms, 576 k-points, spin-polarised): from 21 s (bands at 349 k-points) to 32 s (bands at 320 k-points) on 16 vCPUs (AMD EPYC), summing to 2.7 min.", "BoltzTraP2, band interpolation and Boltzmann transport, 3 runs (12 atoms): from 3 s (8 bands, 124 irreducible k-points) to 8 s (9 bands, 927 irreducible k-points) on 4 vCPUs (AMD EPYC), summing to 14 s.", "Together these used 44 vCPU-minutes."]}}